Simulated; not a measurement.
{"formula": "Cs2NaCmI6", "space_group": "Fm-3m", "property": "band gap", "method": {"name": "HSE06, without phonons or spin–orbit coupling, but for the values that name the coupling", "program": "dft", "known_error": "We have no test on such magnets, and in our tests on four magnetic dioxides of actinides HSE06 missed the measured gap by 0.3 eV on average."}, "notes": ["That is with the moments along c, and is only an estimate, since a magnet's band edges may be other states in the two methods.", "The remaining notes are on the crystal's structure and ground state.", "Nearly all the compounds of Cm from which the hull is built are copies of like elements' compounds, so a missing competing phase is likelier than usual.", "r²SCAN+rVV10 can choose the wrong magnetic order, or give one to a crystal that really has none."], "caution": "The crystal's structure or ground state is in some doubt; see the notes after the results.", "values": {"band_gap_eV": 4.15, "gap_type": "direct", "valence_top_at": "Γ", "conduction_bottom_at": "Γ", "least_direct_gap_eV": 4.15, "band_gap_with_spin_orbit_eV": 3.73}, "structure": {"cell": {"a": 12.202}, "sites": [["Cs", "8c", 0.25, 0.25, 0.25], ["Na", "4a", 0, 0, 0], ["Cm", "4b", 0.5, 0.5, 0.5], ["I", "24e", 0.2507, 0, 0]], "relaxed_in": "r²SCAN+rVV10", "starting_structure": "a guess, made by putting other elements into another crystal's structure, with its cell estimated from like compounds, by learned potentials and a fit to DFT's volumes"}, "ground_state": {"method": "r²SCAN+rVV10", "program": "dft", "energy_above_hull_meV_per_atom": 14, "band_gap_eV": 2.9, "band_gap_with_spin_orbit_eV": 2.48, "magnetic_order": "ferromagnetic", "kind_of_order_is_decided_in_this_method": false}, "notes_on_the_results": {"notes": ["Both edges belong to the majority spin.", "The gap with spin–orbit coupling is HSE06's, less the 0.42 eV that the coupling takes from the gap in r²SCAN+rVV10 on this structure.", "The remaining notes are on the crystal's structure and ground state.", "The magnetic order is undecided, since the lowest states are too close to rank with confidence. The spins lie 8.6 Å or more apart and hardly couple, so they would be paramagnetic at all but the lowest temperatures."]}, "run_times": {"this_property": ["HSE06 single point with band energies (10 atoms, 16 k-points, bands at 2 k-points, spin-polarised): 3.1 min on 16 vCPUs (Intel Xeon)."]}}